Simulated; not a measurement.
{"formula": "Sr2EuAmO6", "space_group": "P2_1/c", "property": "Mössbauer parameters", "of": {"nucleus": "151Eu"}, "method": {"name": "r²SCAN", "program": "dft", "known_error": "In our tests its isomer shifts missed 26 measured ones by 1.3 mm/s on average, of a range of 14."}, "notes": ["The parameters are for atoms at rest. Velocities are for the γ ray of 21.54 keV. The coupling is eQVzz, for the ground level's tabulated quadrupole moment Q of +903 mb (Stone, IAEA, INDC(NDS)-0833, 2021).", "The isomer shift is against EuF₃, from the density at the nucleus by a straight line that is fitted to the measured shifts of 26 sites. It spreads the shifts of Eu(II) about half as widely again as they are measured. For Eu(III) it has held only in oxides and a fluoride. Beside Cl and Br, r²SCAN left that ion partly divalent, and its shift 4 mm/s too low. We haven't compared this nucleus's calculated couplings with measured ones.", "Spin–orbit coupling is left out, which can move the gradients at and beside Eu and Am. In our tests it moved some heavy elements' by next to nothing, and Bi's in Bi₂Se₃ by over half.", "The gradients are those of the magnetic state, whose order, uneven filling of the orbitals or slight distortion can give a site a gradient or an asymmetry that the structure's symmetry forbids.", "The remaining notes are on the crystal's structure and ground state.", "Nearly all the compounds of Am from which the hull is built are copies of like elements' compounds, so a missing competing phase is likelier than usual.", "r²SCAN puts Eu's filled 4f levels too high, which narrows the gap of a compound of divalent Eu or closes it, and its volume can be 5% too small. It also binds trivalent Eu too weakly, by about 0.6 eV for each Eu atom beyond its usual error, in our test against measurement.", "A partly filled 5f shell has several states in r²SCAN, and a calculation can end in one that is up to 0.1 eV per atom above the lowest, with another gap and another ranking of the magnetic orders. In our tests against measurement, r²SCAN bound trivalent americium too weakly, by about 0.8 eV for each Am atom, and tetravalent by 0.4. So it can make americium divalent where it really isn't.", "The ground state's moments on americium are the spins alone, without the orbital moments that spin–orbit coupling brings. In trivalent americium, the usual kind, the orbital moment cancels the spin, so americium may really have no moment.", "r²SCAN puts the filled 5f levels of americium too high and the empty ones too low, so the real gap may be much wider than r²SCAN's, as it was by 1.5 to 2 eV in our tests of three dioxides.", "The ground state's two gaps alone don't show whether spin–orbit coupling has inverted the bands.", "With spin–orbit coupling a gap in r²SCAN is usually too narrow, unless the bands are inverted, so it needn't be nearer the real one than the gap without.", "r²SCAN can choose the wrong magnetic order, or give one to a crystal that really has none."], "caution": "The crystal's structure or ground state is in some doubt; see the notes after the results.", "values": {"sites": {"Eu": {"isomer_shift_mm_per_s": 2.2, "quadrupole_coupling_mm_per_s": null}}}, "structure": {"cell": {"a": 5.962, "b": 6.094, "c": 10.385, "beta": 125.17}, "sites": [["Sr", "4e", 0.2357, 0.0461, 0.7487], ["Eu", "2a", 0, 0, 0], ["Am", "2d", 0.5, 0, 0.5], ["O", "4e", 0.1639, 0.1958, 0.4488], ["O", "4e", 0.2451, 0.7145, 0.4395], ["O", "4e", 0.3646, 0.0429, 0.2611]], "relaxed_in": "r²SCAN", "starting_structure": "a guess, made by putting other elements into another crystal's structure, with its cell estimated from like compounds, by learned potentials and a fit to DFT's volumes"}, "ground_state": {"method": "r²SCAN", "program": "dft", "energy_above_hull_meV_per_atom": 0, "magnetic_order": "ferromagnetic"}, "notes_on_the_results": {"notes": ["At Eu the calculation gives a quadrupole coupling eQVzz of +6.54 mm/s, from Vzz = +5.20 at 67° to its shortest bond (to O) and η = 0.53, with Vzz in 10²¹ V/m².", "No quadrupole coupling is given as a value, since the f shell isn't half full, and this calculation can't be relied on for which of its orbitals are filled.", "No hyperfine field is given, since in our tests at Eu and Gd its contact part was 3 to 8 times the whole measured field.", "The remaining notes are on the crystal's structure and ground state.", "Its Eu has a moment of about 6 μB, which marks it as trivalent, or nearly so. The real trivalent ion has no moment in its ground state, since its orbital moment, which is left out here, cancels its spin. r²SCAN also puts its one empty majority-spin 4f level at or just above the Fermi level, which closes any real gap or makes it far too narrow."]}, "run_times": {"this_property": ["r²SCAN single point with electric field gradients (20 atoms, 120 k-points, spin-polarised): 2.4 min on 16 vCPUs (Intel Xeon)."]}}